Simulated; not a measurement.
{"formula": "TiP4O12", "space_group": "C2/c", "property": "orbital make-up of the electronic states", "method": {"name": "r²SCAN, with Löwdin's projections of the states", "program": "our DFT code", "known_error": "In our tests on 61 crystals, our DFT code and VASP agreed within 0.05 eV on a centre and 1 point on a share nine times in ten, but another choice of orbitals often changes a share by 10 to 60% of itself, and typically moves a centre by 0.1 eV, or by 0.3 for an early metal's d and 0.7 for a metal's p."}, "notes": ["Our DFT code projects the states on free atoms' orbitals, made orthogonal by Löwdin's method, and our own script averages over energy, so counts and shares are approximate.", "A shell's centre is the mean energy of the middle 80% of its filled states, over all its element's atoms, and its marks are the means around their 10% and 90% points. Its count includes its share of the bonds, so a formally empty shell has one too.", "Energies are from the valence-band top, and states are counted down to −12 eV. A shell may have gaps between its marks, so its centre is a mean and needn't be a level. Weight in a distant band can pull a mark far out, and the centre too.", "The shares of the highest filled and the lowest empty state are means over any states that are degenerate with them. Those within 0.3 eV can differ, since a flatter band nearby can outweigh that state.", "The rest of the states lies in shells that aren't named, such as most elements' outer s, or in no orbital, as between the atoms. Most metals' empty p shells aren't projected on, so their neighbours' counts and shares take in part of that weight.", "The remaining notes are on the crystal's structure and ground state.", "The gap in r²SCAN is typically 20 to 30% too narrow, by our tests."], "caution": "Some of these results are doubtful; see the notes after them.", "values": {"filled_shells": {"Ti 3d": {"electrons_per_atom": 1.9, "centre_eV": -4.36, "lower_mark_eV": -7.1, "upper_mark_eV": -1.7}, "P 3p": {"electrons_per_atom": 1.1, "centre_eV": -6.08, "lower_mark_eV": -10.5, "upper_mark_eV": -1.7}, "O 2p": {"electrons_per_atom": 5.0, "centre_eV": -3.25, "lower_mark_eV": -7.8, "upper_mark_eV": -0.5}}, "shares_within_0.3_eV_of_the_valence_band_top_percent": {"O 2p": 94, "P 3p": 3, "Ti 3d": 1, "the rest": 2}, "shares_within_0.3_eV_of_the_conduction_band_bottom_percent": {"Ti 3d": 81, "O 2p": 13, "P 3p": 3, "the rest": 3}, "shares_of_the_highest_filled_state_percent": {"O 2p": 95, "P 3p": 2, "Ti 3d": 1, "the rest": 2}, "shares_of_the_lowest_empty_state_percent": {"Ti 3d": 84, "O 2p": 9, "P 3p": 4, "the rest": 3}}, "structure": {"cell": {"a": 11.85, "b": 8.28, "c": 10.081, "beta": 119.85}, "sites": [["Ti", "4e", 0, 0.0497, 0.25], ["P", "8f", 0.0015, 0.258, 0.9749], ["P", "8f", 0.2004, 0.4863, 0.1915], ["O", "8f", 0.0257, 0.2142, 0.3991], ["O", "8f", 0.0328, 0.1207, 0.9029], ["O", "8f", 0.1134, 0.3536, 0.657], ["O", "8f", 0.118, 0.3826, 0.0366], ["O", "8f", 0.1811, 0.0393, 0.317], ["O", "8f", 0.2175, 0.4082, 0.3294]], "relaxed_in": "r²SCAN", "starting_structure": "a calculated one from the Materials Project"}, "ground_state": {"method": "r²SCAN", "program": "our DFT code", "energy_above_hull_meV_per_atom": 23, "magnetic_order": "none"}, "notes_on_the_results": {"notes": ["What a shell has below the lowest energy that is counted, as in the 2s bands of N, O and F, is left out, so its count can be short. That limit may run through a band here, so the marks and centres of P 3p may depend on it.", "The remaining notes are on the crystal's structure and ground state.", "Another structure of this formula, one from the Materials Project in space group Pbcn, lies 5 meV per atom below the crystal."]}, "run_times": {"this_property": ["Our DFT code, r²SCAN single point with density of states (34 atoms, 4×4×4 k-mesh, 9×9×9 k-mesh for the density of states): 80 s on 16 vCPUs (AMD EPYC)."]}}